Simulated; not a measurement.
{"formula": "V3Zn4", "space_group": "P2_1/m", "property": "magnetic ground state among collinear orders", "method": {"name": "r²SCAN", "program": "dft", "known_error": "On metals of V to Ni other than oxides and halides in our tests, it told rightly whether a magnet has a net moment or is an antiferromagnet in 82 of 96, made strong magnets' net moments 14% too large on average, and gave moments to 13 of 22 that have no magnetic order. Its competing phases and elements may have used any of our builds. Put on one zero, their energies agreed within 0.13 meV per atom in nine of ten, but about one magnetic run in fifty ended in another state."}, "notes": ["The moments are spins alone, and a site's is that within a sphere whose radius is about 0.4 of its atom's shortest bond.", "A label such as V1 counts that element's sites, in the structure's order.", "The polarisation is averaged over about 0.1 eV.", "Moments that are too large can reverse the polarisation's sign, as they do in iron.", "In our tests r²SCAN made most magnetic metals' net moments too large, a few by over half. A weak moment can be several times too large, and even a large one may not be real."], "caution": "Some of these results are doubtful; see the notes after them.", "structure": {"cell": {"a": 6.572, "b": 4.102, "c": 7.626, "beta": 109.04}, "sites": [["V", "2e", -0.0001, 0.25, 0.2253], ["V", "2e", 0.1481, 0.25, 0.9614], ["V", "2e", 0.7389, 0.25, 0.8413], ["Zn", "2e", 0.2829, 0.25, 0.665], ["Zn", "2e", 0.4304, 0.25, 0.3941], ["Zn", "2e", 0.5732, 0.25, 0.1178], ["Zn", "2e", 0.8722, 0.25, 0.5424]], "relaxed_in": "r²SCAN", "starting_structure": "a calculated one from the Open Quantum Materials Database"}, "values": {"magnetic_order": "ferrimagnetic", "kind_of_order_is_decided_in_this_method": false, "net_moment_μB_per_formula_unit": 0.07, "magnetisation_T": 0.009, "site_moments_μB": {"V1": 1.36, "V2": 0.04, "V3": -1.36}, "spin_polarisation_at_fermi_level_percent": 8, "list_of_orders": [{"order": "the ground state's order (spins opposed in all of the V1–V3 pairs at 2.82 Å, all at 2.87 Å, none of the V1–V1 pairs at 4.66 Å and none of the V3–V3 pairs at 4.99 Å)", "energy_meV_per_magnetic_atom": 0}, {"order": "spins opposed in all of the V1–V3 pairs at 2.82 Å, all at 2.87 Å, all of the V1–V1 pairs at 4.66 Å and none of the V3–V3 pairs at 4.99 Å", "energy_meV_per_magnetic_atom": 3.3}, {"order": "spins opposed in all of the V1–V3 pairs at 2.82 Å, all at 2.87 Å, all of the V1–V1 pairs at 4.66 Å and all of the V3–V3 pairs at 4.99 Å", "energy_meV_per_magnetic_atom": 10.0}]}, "ground_state": {"method": "r²SCAN", "program": "dft", "energy_above_hull_meV_per_atom": 93}, "notes_on_the_results": {"notes": ["Another order lies about as low in the rougher runs, and the net moment is small, so the kind of order isn't decided.", "By their coarse meshes of k-points, the list's energies can be several meV off.", "Spins are opposed in all of the V1–V3 pairs at 2.82 Å and in all at 2.87 Å.", "This is the lowest state found from 29 collinear starts. The list's distances and energies, per magnetic atom, are from rougher runs with fewer k-points, on the structure relaxed from parallel spins. Some spins of a parallel start turned over by themselves, so there is no relaxed parallel state to compare with. The list leaves out further states, from +10.3 up. The atoms that count as magnetic here are 2/3 of the V."]}}